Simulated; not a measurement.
{"formula": "Co3Zn2", "space_group": "R-3m", "property": "electric field gradients and quadrupole couplings", "method": {"name": "r²SCAN", "program": "dft", "known_error": "In our tests on 74 crystals, none a known magnet or with a U, 83 quadrupole couplings lay typically 10% from the measured ones, but small ones can be far off, and in four salts with nearly degenerate d orbitals Fe's Mössbauer splittings were mostly 1.6 to 3 times too large."}, "notes": ["The gradients are for atoms at rest. Vzz is the tensor's principal value of largest size. A coupling is the size of eQVzz/h, for the isotope's tabulated quadrupole moment Q (Stone, IAEA, INDC(NDS)-0833, 2021). A site's number counts its element's sites in the structure's order.", "The gradients are those of the magnetic state, whose order, uneven filling of the orbitals or slight distortion can give a site a gradient or an asymmetry that the structure's symmetry forbids. Where it makes a site's atoms differ, the largest is given. An NQR line leaves out the hyperfine field of that order, which would split it.", "The remaining notes are on the crystal's structure and ground state.", "r²SCAN puts the magnetic metals Cr, Fe and Co too low in energy beside many of their compounds, so one that has been made can seem unstable, most of all where that element is among its competing phases.", "r²SCAN can give a metal moments that are too large, or that the real one lacks, and can choose the wrong order."], "caution": "Some of these results are doubtful; see the notes after them.", "values": {"sites": {"Co1": {"Vzz_1e21_V_per_m2": 4.75, "asymmetry": 0.0, "Vzz_axis": "along c", "isotope": "59Co", "quadrupole_coupling_size_MHz": 48.3, "highest_NQR_line_MHz": 10.3}, "Co2": {"Vzz_1e21_V_per_m2": -0.04, "asymmetry": 0.0, "Vzz_axis": "along c", "isotope": "59Co", "quadrupole_coupling_size_MHz": 0.411, "highest_NQR_line_MHz": 0.088}, "Zn": {"Vzz_1e21_V_per_m2": -3.89, "asymmetry": 0.0, "isotope": "67Zn", "quadrupole_coupling_size_MHz": 11.5, "highest_NQR_line_MHz": 3.44}}}, "structure": {"cell": {"a": 2.548, "c": 31.326}, "sites": [["Co", "3a", 0, 0, 0], ["Co", "6c", 0, 0, 0.1975], ["Zn", "6c", 0, 0, 0.4015]], "relaxed_in": "r²SCAN", "starting_structure": "a calculated one from the Alexandria database"}, "ground_state": {"method": "r²SCAN", "program": "dft", "energy_above_hull_meV_per_atom": 86, "magnetic_order": "ferrimagnetic", "kind_of_order_is_decided_in_this_method": false}, "notes_on_the_results": {"notes": ["At Co2, a coarser mesh of k-points changes the gradient by 42%.", "By Löwdin's projections, Co1's d orbitals hold 7.85 electrons, and dxy + dx²−y² − (dxz + dyz)/2 − dz² is +0.03, with z along the axis of Vzz; Co2's d orbitals hold 7.84 electrons, and dxy + dx²−y² − (dxz + dyz)/2 − dz² is −0.06, with z along the axis of Vzz. These counts move charge from anions to cations, so they compare only between sites with like neighbours, and to about 0.03 electron. A positive imbalance makes Vzz more positive, but uneven p orbitals, which aren't counted, often outweigh it.", "At Zn, a coarser mesh of k-points may change the gradient by up to a quarter, or by 0.04 × 10²¹ V/m² where it is small.", "The remaining notes are on the crystal's structure and ground state.", "The magnetic order is undecided, since the lowest states are too close to rank with confidence."]}, "run_times": {"this_property": ["r²SCAN single point with electric field gradients, 2 runs (5 atoms, spin-polarised): 18 s (3,125 k-points) and 39 s (8,192 k-points) on 16 vCPUs (AMD EPYC).", "r²SCAN single point (5 atoms, 1,600 k-points, spin-polarised): 91 s on 4 vCPUs (Intel Xeon).", "Together these used 21 vCPU-minutes."]}}